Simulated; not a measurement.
{"material": "a (001) superlattice of rutile TiO₂ and GeO₂, with 1 and 1 planes of cations in turn, stress-free", "wanted": "its permittivity, soft modes and gap, as a capacitor's dielectric", "series": ["a (001) superlattice of rutile TiO₂ and another oxide, with 1 and 1 planes of cations in turn, stress-free: that oxide changes", "a (hkl) superlattice of rutile TiO₂ and GeO₂, with 1 and 1 planes of cations in turn, stress-free: the layers' plane changes", "a (001) superlattice of rutile TiO₂ and GeO₂, stress-free: the number of planes of each changes"], "method": "Plane-wave PAW DFT in VASP 6.6.1 (a patched build, r10), at 0 K and without spin, in a neutral periodic cell, Ti₂Ge₂O₈. It has a cutoff of 600 eV, mostly the GW potentials, a correction for Pulay stress, and 24 k-points, moved a quarter of a step off Γ. The learned potential PET-MAD searched for distortions from 34 shaken starts, and PBEsol relaxed its lowest minimum. Each functional relaxed the atoms and the lattice itself, and went on downhill wherever a vibration at Γ was unstable, alone or with a strain, whose stiffness was taken from the learned potential. So only distortions with this cell's period were tried. Force constants are by central differences: along all 33 directions in PBEsol, and along the soft and polar ones (6 in r²SCAN+rVV10 and 6 in the LDA) in the others, with PBEsol's between the rest. Optical permittivities and Born charges are by perturbation theory, which VASP doesn't have for meta-GGAs. So each permittivity that is labelled r²SCAN+rVV10 has that functional's structure and forces, but PBEsol's optical part and Born charges on that structure. For fields of 1 MV/cm, the atoms are relaxed at fixed strain under the field's forces on their zero-field Born charges, with the symmetry that the field leaves. Gaps are on a finer mesh through Γ. A hybrid's is for the r²SCAN+rVV10 structure, as PBEsol's gap there plus the hybrid's change from it on a coarse mesh. The dielectric-dependent hybrid is PBE0 with its share of exact exchange set to 1 over PBEsol's mean optical permittivity there. In r²SCAN+rVV10 the force on an atom of Ge has a numerical ripple as it crosses the real-space grid. That was measured by sliding the whole crystal rigidly, at one k-point, and taken off the force constants, though some of it remains in the structure and in the values in a field. ", "definitions": "Permittivities are relative and at fixed strain, for one domain with classical ions at 0 K, and have no part from moving walls, hopping defects or carriers. a, b and c are the conventional axes of the ideal rutile structure, as this cell deforms them. Where it shears them, values along a, b and c are along the three perpendicular directions that lie nearest to them. A mean is a third of the trace. A numerical range is for every force constant being 0.1 eV/Å² stiffer or softer, and a permittivity is given as over a value where a direction that carries a dipole is too flat to resolve. The permittivity between two fields is the change in electric displacement over the change in field, each applied to the relaxed cell. An axis's soft mode is the lowest transverse vibration that gives at least a tenth of the ions' permittivity along it, or else the one that gives most. Where several give about a tenth, a slight change in the forces can change which that is. A negative frequency is an imaginary one. A polar distortion is one that allows a polarisation which the ions on their ideal sites wouldn't, and may be only a dopant's off-centring. Shifts are from the nearest ideal sites, less the anions' mean shift. Their polarisation has no part from the electrons, and includes that of the atoms that move around a dopant or vacancy, which isn't ferroelectricity. Space groups hold within 0.012 Å, and coordinations are Hoppe's effective ones. A cell's framework is the bonds of the cations on Ti's sites, up to 1.3 times each one's mean length. The cell counts as its phase while it keeps most of the ideal framework's bonds, gains few others, and keeps roughly its shape, so it may be tilted, distorted, or rebuilt around a dopant.", "known_errors": ["Against measurements, where the first method is judged by marks that were set beforehand. In these checks alone, a cell with any polar distortion counts as having a 1/ε of 0, since none of the measured crystals is ferroelectric.", "1/ε of rutile, anatase, SnO₂ and GeO₂ at room temperature, in r²SCAN+rVV10, PBEsol and the LDA: 7 values are off by a mean 27%, 31% and 21%, or with signs −23%, −31% and −19% (mark 20%). That misses.", "1/ε of rutile, titanates and BaZrO₃ under 50 K, in r²SCAN+rVV10, PBEsol and the LDA: 6 values are off by a mean 32%, 49% and 31%, or with signs −27%, −49% and −2.7% (mark 20%). That misses.", "1/ε between undoped oxides or their axes, in r²SCAN+rVV10, PBEsol and the LDA: 20 changes are off by 23%, 24% and 26% of their mean size (mark 50%); the sign is right in 20, 20 and 20 of 20 (mark 80%). That passes. Scored again afterwards, with each polar cell's own permittivity: 20 changes are off by 24%, 26% and 26% of their mean size; the sign is right in 20, 19 and 20 of 20.", "SrTiO₃'s permittivity between ±1 MV/cm at room temperature, from a fit that is probably extrapolated, and which of two directions in rutile a field lowers more, in r²SCAN+rVV10, PBEsol and the LDA: 1 value is off by 39%, 54% and 17%, or with signs 39%, 54% and 17% (mark 30%); the sign is right in 1, 1 and 1 of 1 (mark 100%). That misses.", "Undoped oxides' soft modes at room temperature, in r²SCAN+rVV10, PBEsol and the LDA: 11 values are off by a mean 17%, 27% and 15%, or with signs −14%, −27% and −9% (mark 15%). That misses.", "Undoped oxides' lattice constants at room temperature, in r²SCAN+rVV10, PBEsol and the LDA: 12 values are off by a mean 0.2%, 0.3% and 1.2%, or with signs −0.2%, −0.3% and −1.2% (mark 0.5%). That passes.", "Undoped oxides' optical permittivity, which for the first method is PBEsol's on its structure, in r²SCAN+rVV10, PBEsol and the LDA: 7 values are off by a mean 15%, 16% and 15%, or with signs 15%, 16% and 15% (mark 10%). That misses.", "Undoped oxides' gaps, mostly optical ones, in HSE06, the dielectric-dependent hybrid, r²SCAN+rVV10, PBEsol and the LDA: 18 values are off by a mean 8%, 6%, 29%, 42% and 40%, or with signs −2.6%, 3.0%, −29%, −42% and −40% (mark 10%); 11 changes are off by 38%, 20%, 38%, 48% and 43% of their mean size (mark 50%); the sign is right in 10, 11, 10, 9 and 10 of 11 (mark 80%). That passes.", "No superlattice has a check against measurements.", "Undoped rutile TiO₂ is much too soft here. Its permittivity in r²SCAN+rVV10 is about 270 along a and 440 along c, against a measured 90 and 167 at room temperature, and 115 and 251 at 4 K (Samara and Peercy). So it probably turns polar too readily with strain or dopants. In PBEsol even the stress-free crystal distorts, by its vibration at (½, ½, ¼), which the real one doesn't.", "A ferroelectric cell's permittivity is that of one frozen domain. So a dopant or strain that makes it more polar can lower it here, and yet raise it at room temperature, by bringing the Curie point nearer. No such permittivity has a check against measurements.", "A finer k-mesh moved a soft mode's force constant by up to 0.1 eV/Å² in rutile, anatase and SrTiO₃, which is about 3% of a permittivity of 100, and 30% of one of 1,000. Equivalent axes can differ by as much. Four cases were repeated whole on finer meshes, which moved their gaps by under 1%.", "In the first 63 repeats in Quantum ESPRESSO, with other potentials, PBEsol's 1/ε differed by a median 3%. Soft crystals differed more: KTaO₃'s permittivity was about 330 here and 2,500 there, and BaO's 109 and 75.", "The learned potential slightly favours polar forms. Of the first 135 cells that were searched again from another seed, two ended lower, by 1 and 4 meV per formula unit. "], "static_permittivity_normal_to_the_layers": {"r²SCAN+rVV10": 99.8, "PBEsol": 179, "LDA": 113}, "static_permittivity_along_a_b_c": {"r²SCAN+rVV10": [28.7, 28.7, 99.8], "PBEsol": [32.4, 32.4, 179], "LDA": [28.4, 28.4, 113]}, "mean_static_permittivity": {"r²SCAN+rVV10": 52.4, "PBEsol": 81.3, "LDA": 56.5}, "principal_static_permittivities": {"r²SCAN+rVV10": [22.4, 35.0, 99.8], "PBEsol": [26.7, 38.1, 179], "LDA": [23.1, 33.8, 113]}, "optical_permittivity_along_a_b_c": {"PBEsol on the r²SCAN+rVV10 structure": [5.53, 5.53, 6.76], "PBEsol": [5.53, 5.53, 6.78], "LDA": [5.48, 5.48, 6.74]}, "normal to the layers": {"static_permittivity's_numerical_range": {"r²SCAN+rVV10": [96.6, 103], "PBEsol": [168, 191], "LDA": [109, 117]}, "permittivity_between_fields_of_±1_MV_per_cm": {"r²SCAN+rVV10": 93.8, "PBEsol": 137, "LDA": 102}, "polarisation_gained_in_each_field_uC_per_cm2": {"r²SCAN+rVV10": [8.22, 8.22], "PBEsol": [12.0, 12.0], "LDA": [8.93, 8.93]}, "energy_stored_in_each_field_J_per_cm3": {"r²SCAN+rVV10": [3.97, 3.97], "PBEsol": [5.24, 5.24], "LDA": [4.18, 4.18]}}, "soft_mode_along_a_b_c_per_cm": {"r²SCAN+rVV10": [249, 249, 125], "PBEsol": [234, 234, 96], "LDA": [248, 248, 122]}, "its_share_of_the_ions'_permittivity": {"r²SCAN+rVV10": [0.55, 0.55, 0.75], "PBEsol": [0.53, 0.53, 0.86], "LDA": [0.52, 0.52, 0.77]}, "the_cell's_lowest_and_highest_optical_vibration_per_cm": {"PBEsol": [96, 798]}, "gap_eV": {"r²SCAN+rVV10": 1.7, "PBEsol": 1.24, "LDA": 1.24, "HSE06": 2.93, "dielectric-dependent hybrid": 2.87}, "dielectric-dependent_hybrid's_share_of_exact_exchange": 0.168, "space_group": {"r²SCAN+rVV10": "Cmmm", "PBEsol": "Cmmm", "LDA": "Cmmm"}, "a_b_c_A": {"r²SCAN+rVV10": [4.517, 4.517, 2.895], "PBEsol": [4.536, 4.536, 2.89], "LDA": [4.495, 4.495, 2.871]}, "angles_deg": {"r²SCAN+rVV10": [90.0, 90.0, 89.7], "PBEsol": [90.0, 90.0, 89.8], "LDA": [90.0, 90.0, 89.8]}, "volume_per_formula_unit_A3": {"r²SCAN+rVV10": 29.53, "PBEsol": 29.73, "LDA": 29.0}, "mean_polar_shift_of_Ti_along_a_b_c_A": {"r²SCAN+rVV10": [0.0, 0.0, 0.0], "PBEsol": [0.0, 0.0, 0.0], "LDA": [0.0, 0.0, 0.0]}, "what_explains_them_in_r²SCAN+rVV10": {"by_element": {"Ti": {"mean_bond_A": 1.944, "shortest_bond_A": 1.929, "coordination": 6.0, "largest_shift_A": 0.0, "mean_PBEsol_born_charge_along_a_b_c_e": [4.86, 4.86, 7.57]}, "Ge": {"mean_bond_A": 1.899, "shortest_bond_A": 1.894, "coordination": 6.0, "largest_shift_A": 0.0, "mean_PBEsol_born_charge_along_a_b_c_e": [5.14, 5.14, 4.45]}, "O": {"largest_shift_A": 0.03, "mean_PBEsol_born_charge_along_a_b_c_e": [-2.5, -2.5, -3.0]}}, "framework's_bonds": {"ideal": 24, "lost": 0, "new": 0}, "valence_edge": {"over_the_mean_potential_at_the_oxygen_cores_eV": 123.01, "elements'_shares": {"O": 0.99}}, "conduction_edge": {"over_the_mean_potential_at_the_oxygen_cores_eV": 124.71, "elements'_shares": {"Ti": 0.72, "Ge": 0.17, "O": 0.11}}}, "changes": {"from": "rutile TiO₂, stress-free", "1000 over the mean static permittivity": {"r²SCAN+rVV10": 16.0, "PBEsol": 10.2, "LDA": 13.6, "methods_agree_on_the_sign": "yes"}, "the gap, in eV": {"r²SCAN+rVV10": -0.51, "PBEsol": -0.63, "LDA": -0.6, "HSE06": -0.47, "dielectric-dependent hybrid": -0.13, "methods_agree_on_the_sign": "yes"}}, "r²SCAN+rVV10_structure": {"cell_A": [[4.517, 0.013, 0.0], [0.013, 4.517, 0.0], [0.0, 0.0, 5.789]], "fractional_positions": {"Ti": "0.0000 0.0000 0.0000; 0.0000 0.0000 0.5000", "Ge": "0.5000 0.5000 0.2500; 0.5000 0.5000 0.7500", "O": "0.3093 0.3093 0.0000; 0.6907 0.6907 0.0000; 0.2001 0.7999 0.2500; 0.7999 0.2001 0.2500; 0.3093 0.3093 0.5000; 0.6907 0.6907 0.5000; 0.2001 0.7999 0.7500; 0.7999 0.2001 0.7500"}}, "run_times": ["a search with the learned potential PET-MAD, 3 runs (12 to 24 atoms): 45 to 63 s each on 16 vCPUs (AMD EPYC).", "PBEsol relaxation in VASP, 8 runs (12 to 24 atoms): 45 to 577 s each on 16 vCPUs (AMD EPYC, Intel Xeon).", "PBEsol forces on displaced atoms in VASP, 10 runs (12 to 24 atoms): 254 to 931 s each on 16 vCPUs (AMD EPYC, Intel Xeon).", "r²SCAN+rVV10 relaxation in VASP, 5 runs (12 to 24 atoms): 493 to 1,492 s each on 16 vCPUs (AMD EPYC, Intel Xeon).", "PBEsol permittivity and Born charges by perturbation theory in VASP, 4 runs (12 to 24 atoms): 195 to 1,226 s each on 16 vCPUs (AMD EPYC, Intel Xeon).", "r²SCAN+rVV10 forces on displaced atoms in VASP, 5 runs (12 to 24 atoms): 602 to 924 s each on 16 vCPUs (AMD EPYC, Intel Xeon).", "r²SCAN+rVV10 forces on a crystal that slides across the grid in VASP, 3 runs (12 to 24 atoms): 138 to 209 s each on 16 vCPUs (Intel Xeon).", "r²SCAN+rVV10 relaxation under constant forces in VASP (12 atoms): 526 s on 16 vCPUs (AMD EPYC).", "r²SCAN+rVV10 levels on a fine mesh in VASP (12 atoms): 195 s on 16 vCPUs (AMD EPYC).", "PBEsol relaxation under constant forces in VASP (12 atoms): 140 s on 16 vCPUs (AMD EPYC).", "PBEsol levels on a fine mesh in VASP, 4 runs (12 to 24 atoms): 110 to 295 s each on 16 vCPUs (AMD EPYC, Intel Xeon).", "LDA relaxation in VASP, 3 runs (12 to 24 atoms): 113 to 877 s each on 16 vCPUs (AMD EPYC).", "LDA forces on displaced atoms in VASP, 3 runs (12 to 24 atoms): 183 to 407 s each on 16 vCPUs (AMD EPYC, Intel Xeon).", "LDA permittivity and Born charges by perturbation theory in VASP (12 atoms): 217 s on 16 vCPUs (AMD EPYC).", "LDA relaxation under constant forces in VASP (12 atoms): 107 s on 16 vCPUs (AMD EPYC).", "LDA levels on a fine mesh in VASP (12 atoms): 61 s on 16 vCPUs (Intel Xeon).", "HSE06 single point in VASP, 3 runs (12 to 24 atoms): 218 to 667 s each on 32 vCPUs (AMD EPYC, Intel Xeon).", "dielectric-dependent hybrid single point in VASP (12 atoms): 359 s on 32 vCPUs (AMD EPYC)."]}